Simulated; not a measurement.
{"formula": "AgInSe2", "space_group": "I-42d", "property": "relaxed structure and ground state", "method": {"name": "r²SCANh", "program": "dft", "in_general": "The crystal is relaxed with density functional theory in a plane-wave PAW code, using r²SCANh, a hybrid of r²SCAN with a tenth of exact exchange, with spin. DFT starts from a learned potential's guess (PET-MAD or PET-OMat) where that lies near the starting structure, and from the starting structure too where the guess goes far. A few collinear magnetic orders are tried wherever a moment survives, and the relaxation keeps the starting symmetry unless such an order lowers it. All this is at 0 K, for perfectly ordered crystals, without zero-point energy, spin–orbit coupling, a Hubbard U or long-range dispersion forces. Here r²SCAN relaxes each crystal first and searches its magnetic orders. r²SCANh then relaxes it again on a coarser k-mesh, and its energy is corrected to the usual mesh by the change that r²SCAN shows between the two. That leaves an error of about 2 meV per atom in an insulator, and up to 20 in a metal. Where both functionals give a crystal no moments and a gap of over 0.15 eV, and r²SCAN shows that the coarser mesh displaces its structure, that is corrected in the same way."}, "structure": {"cell": {"a": 6.149, "c": 11.837}, "sites": [["Ag", "4a", 0, 0, 0], ["In", "4b", 0, 0, 0.5], ["Se", "8d", 0.2589, 0.25, 0.125]], "relaxed_in": "r²SCANh", "starting_structure": "a measured one from the Crystallography Open Database", "before_relaxation": {"space_group": "I-42d", "cell": {"a": 6.104, "c": 11.712}, "sites": [["Ag", "4a", 0, 0, 0], ["In", "4b", 0, 0, 0.5], ["Se", "8d", 0.2585, 0.25, 0.125]]}}, "values": {"volume_Å3_per_atom": 27.97, "density_g_per_cm3": 5.65, "formation_energy_eV_per_atom": -0.582, "band_gap_eV": 0.97, "least_direct_gap_eV": 0.97, "magnetic_order": "none"}, "measured": ["Measured at an unlisted temperature: a = 6.104 Å and c = 11.712 Å (Japanese Journal of Applied Physics 19, 85, 1980; COD 1509409). The relaxed volume is 2.6% larger. In the measured cell, the relaxed fractional coordinates put every atom within 0.01 Å of its measured place."], "notes_on_the_results": {"notes": ["Relaxed AgInSe₂: space group I-42d, 8 atoms in the primitive cell, 27.97 Å³ per atom, 5.65 g/cm³", "Neighbours: Ag has 4 Se at 2.66 Å [AgSe₄ tetrahedron]. In has 4 Se at 2.60 Å [InSe₄ tetrahedron]. Se has 2 In at 2.60 Å and 2 Ag at 2.66 Å.", "Formation energy: −0.582 eV per atom, from fcc Ag (space group Fm-3m), tetragonal In (space group I4/mmm) and trigonal Se (space group P3_121).", "Magnetism: no moments. No lower state with moments came from a search in r²SCAN, or from a start with high spins in r²SCANh.", "r²SCAN had relaxed the crystal to 28.09 Å³ per atom.", "Band gap (r²SCANh): 0.97 eV, direct, at Γ. On this structure r²SCAN's gap is 0.43 eV, and direct."]}, "run_times": {"this_calculation": ["r²SCAN single point, 7 runs (8 atoms): from 7 s (75 k-points, light settings) to 30 s (75 k-points, spin-polarised) on 4 vCPUs (Intel Xeon), summing to 2.2 min.", "r²SCAN relaxation (8 atoms, 75 k-points, 4 steps): 41 s on 4 vCPUs (Intel Xeon).", "r²SCANh single point, 6 runs (8 atoms): from 22 s (75 k-points) to 1.7 min (32 k-points, spin-polarised) on 16 vCPUs (AMD EPYC), summing to 4.9 min.", "PBEsol+U single point (8 atoms, 16 k-points, spin-polarised): 9 s on 4 vCPUs (Intel Xeon).", "r²SCANh relaxation (8 atoms, 32 k-points, 4 steps): 3.6 min on 16 vCPUs (AMD EPYC).", "r²SCAN single point with band energies, 2 runs (8 atoms, 5×5×5 k-mesh): 17 s (bands at 3 k-points) and 40 s (bands at 70 k-points) on 4 vCPUs (Intel Xeon).", "Together these used 2.5 vCPU-hours."]}}